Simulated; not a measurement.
{"formula": "RbKFe2Cl8", "space_group": "C2/m", "property": "Bader charges", "method": {"name": "r²SCAN+U+rVV10 (U = 2.5 eV on Fe), with Bader's analysis of the density", "program": "our DFT code", "known_error": "In our tests on over 100 crystals, our DFT code's and VASP's mean charges of an element differed by 0.01 e in the median, and by about 0.3 e at most, in perchlorates, where our DFT code's match a calculation with all the electrons."}, "notes": ["A Bader charge is not an oxidation state: in a salt it's usually smaller, and in an alloy it also counts how the atoms share the space.", "Our own script averages the atoms' charges, and gives any maximum of the density on a bond between two like atoms of a non-metal or metalloid to those atoms.", "The remaining notes are on the crystal's structure and ground state.", "In our tests on five chlorides and bromides, the gap in r²SCAN with a U was up to 1.5 eV too narrow.", "r²SCAN+U+rVV10 can choose the wrong magnetic order, or give one to a crystal that really has none."], "caution": "The crystal's structure or ground state is in some doubt; see the notes after the results.", "structure": {"cell": {"a": 9.937, "b": 7.172, "c": 10.371, "beta": 92.1}, "sites": [["Rb", "2a", 0, 0, 0], ["K", "2c", 0, 0, 0.5], ["Fe", "4i", 0.437, 0, 0.7435], ["Cl", "4i", 0.3183, 0, 0.5597], ["Cl", "4i", 0.3288, 0, 0.9257], ["Cl", "8j", 0.0678, 0.2501, 0.7443]], "relaxed_in": "r²SCAN+U+rVV10 (U = 2.5 eV on Fe)", "starting_structure": "a calculated one from the Alexandria database"}, "values": {"mean_charges_e": {"Rb": 0.89, "K": 0.89, "Fe": 1.62, "Cl": -0.63}, "mean_basin_volumes_Å3": {"Rb": 28.9, "K": 22.3, "Fe": 11.1, "Cl": 34.1}}, "ground_state": {"method": "r²SCAN+U+rVV10", "program": "our DFT code", "energy_above_hull_meV_per_atom": 28, "magnetic_order": "antiferromagnetic"}, "notes_on_the_results": {"notes": ["The basins leave out 6% of the cell, where the density is under 0.001 electrons per bohr³.", "The remaining notes are on the crystal's structure and ground state.", "The crystal's relaxation moved far from the starting structure."]}, "run_times": {"this_property": ["Our DFT code, r²SCAN+U+rVV10 single point with Bader charges (24 atoms, 64 k-points, spin-polarised): 39 s on 16 vCPUs (AMD EPYC)."]}}